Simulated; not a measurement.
{"formula": "C4H7CuNO5", "space_group": "P2_1/c", "property": "electric field gradients and quadrupole couplings", "method": {"name": "r²SCAN+rVV10", "program": "dft", "known_error": "In our tests on 74 crystals, none a known magnet or with a U, 83 quadrupole couplings lay typically 10% from the measured ones, but small ones can be far off, and in four salts with nearly degenerate d orbitals Fe's Mössbauer splittings were mostly 1.6 to 3 times too large."}, "notes": ["The gradients are for atoms at rest. Vzz is the tensor's principal value of largest size. A coupling is the size of eQVzz/h, for the isotope's tabulated quadrupole moment Q (Stone, IAEA, INDC(NDS)-0833, 2021). A site's number counts its element's sites in the structure's order.", "The gradients are those of the magnetic state, whose order, uneven filling of the orbitals or slight distortion can give a site a gradient or an asymmetry that the structure's symmetry forbids. Where it makes a site's atoms differ, the largest is given. An NQR line leaves out the hyperfine field of that order, which would split it.", "Our tests had no ²H, and no ¹⁴N in a molecule. Where water or a CH₃, NH₃ or NH₄ group turns, a measured coupling is an average, and can be far smaller.", "The remaining notes are on the crystal's structure and ground state.", "r²SCAN binds monovalent Cu in oxides too weakly against divalent Cu and the metal, by about 0.1 eV for each Cu atom in our test against measurement. So it makes Cu₂O unstable against CuO and Cu, though the real one is stable.", "Without a U, the gap in r²SCAN+rVV10 of a compound with moments on an open d shell can be several times too narrow.", "r²SCAN+rVV10 can choose the wrong magnetic order, or give one to a crystal that really has none."], "caution": "Some of these results are doubtful; see the notes after them.", "values": {"sites": {"N": {"Vzz_1e21_V_per_m2": -6.46, "asymmetry": 0.48, "isotope": "14N", "quadrupole_coupling_size_MHz": 3.19, "highest_NQR_line_MHz": 2.77}, "H1": {"Vzz_1e21_V_per_m2": 2.57, "asymmetry": 0.11, "isotope": "2H", "quadrupole_coupling_size_MHz": 0.178, "highest_NQR_line_MHz": 0.138}, "H2": {"Vzz_1e21_V_per_m2": 3.14, "asymmetry": 0.08, "isotope": "2H", "quadrupole_coupling_size_MHz": 0.217, "highest_NQR_line_MHz": 0.167}, "H3": {"Vzz_1e21_V_per_m2": 2.7, "asymmetry": 0.06, "isotope": "2H", "quadrupole_coupling_size_MHz": 0.186, "highest_NQR_line_MHz": 0.143}, "H4": {"Vzz_1e21_V_per_m2": 2.7, "asymmetry": 0.08, "isotope": "2H", "quadrupole_coupling_size_MHz": 0.187, "highest_NQR_line_MHz": 0.144}, "H5": {"Vzz_1e21_V_per_m2": 2.61, "asymmetry": 0.06, "isotope": "2H", "quadrupole_coupling_size_MHz": 0.181, "highest_NQR_line_MHz": 0.138}, "H6": {"Vzz_1e21_V_per_m2": 3.46, "asymmetry": 0.11, "isotope": "2H", "quadrupole_coupling_size_MHz": 0.239, "highest_NQR_line_MHz": 0.186}, "H7": {"Vzz_1e21_V_per_m2": 2.83, "asymmetry": 0.15, "isotope": "2H", "quadrupole_coupling_size_MHz": 0.195, "highest_NQR_line_MHz": 0.154}, "Cu": {"Vzz_1e21_V_per_m2": -13.3, "asymmetry": 0.36, "Vzz_axis": "at 87° to its shortest bond (to O)", "isotope": "63Cu", "quadrupole_coupling_size_MHz": 70.6, "highest_NQR_line_MHz": 36.1}, "C1": {"Vzz_1e21_V_per_m2": 4.12, "asymmetry": 0.47}, "C2": {"Vzz_1e21_V_per_m2": 2.88, "asymmetry": 0.39}, "C3": {"Vzz_1e21_V_per_m2": 2.75, "asymmetry": 0.38}, "C4": {"Vzz_1e21_V_per_m2": 3.77, "asymmetry": 0.38}, "O1": {"Vzz_1e21_V_per_m2": -12.6, "asymmetry": 0.48, "isotope": "17O", "quadrupole_coupling_size_MHz": 7.78, "highest_NQR_line_MHz": 2.24}, "O2": {"Vzz_1e21_V_per_m2": 9.56, "asymmetry": 0.81, "isotope": "17O", "quadrupole_coupling_size_MHz": 5.92, "highest_NQR_line_MHz": 1.62}, "O3": {"Vzz_1e21_V_per_m2": 10.2, "asymmetry": 0.7, "isotope": "17O", "quadrupole_coupling_size_MHz": 6.28, "highest_NQR_line_MHz": 1.75}, "O4": {"Vzz_1e21_V_per_m2": -12.5, "asymmetry": 0.64, "isotope": "17O", "quadrupole_coupling_size_MHz": 7.75, "highest_NQR_line_MHz": 2.17}, "O5": {"Vzz_1e21_V_per_m2": -12.4, "asymmetry": 0.42, "isotope": "17O", "quadrupole_coupling_size_MHz": 7.69, "highest_NQR_line_MHz": 2.23}}}, "structure": {"cell": {"a": 5.664, "b": 9.86, "c": 11.758, "beta": 99.49}, "sites": [["N", "4e", 0.0455, 0.1514, 0.2478], ["H", "4e", 0.0134, 0.5111, 0.3882], ["H", "4e", -0.0671, 0.2095, 0.287], ["H", "4e", -0.0266, 0.5441, 0.8086], ["H", "4e", 0.267, 0.6078, 0.3745], ["H", "4e", 0.1465, 0.0624, 0.4106], ["H", "4e", 0.3498, 0.2342, 0.9533], ["H", "4e", 0.4047, 0.6864, 0.5826], ["Cu", "4e", 0.3384, 0.2399, 0.7303], ["C", "4e", -0.0008, 0.2039, 0.0402], ["C", "4e", 0.0735, 0.6129, 0.3688], ["C", "4e", 0.116, 0.0317, 0.3199], ["C", "4e", 0.3486, 0.5272, 0.7919], ["O", "4e", 0.1167, 0.7036, 0.5593], ["O", "4e", 0.1926, 0.2276, 0.5678], ["O", "4e", 0.374, 0.6548, 0.806], ["O", "4e", 0.4183, 0.1851, 0.894], ["O", "4e", 0.4973, 0.0504, 0.2594]], "relaxed_in": "r²SCAN+rVV10", "starting_structure": "a measured one from the Crystallography Open Database"}, "ground_state": {"method": "r²SCAN+rVV10", "program": "dft", "energy_above_hull_meV_per_atom": 144, "magnetic_order": "ferromagnetic", "kind_of_order_is_decided_in_this_method": false}, "notes_on_the_results": {"notes": ["By Löwdin's projections, Cu's d orbitals hold 9.30 electrons, and dxy + dx²−y² − (dxz + dyz)/2 − dz² is −0.60, with z along the axis of Vzz. These counts move charge from anions to cations, so they compare only between sites with like neighbours, and to about 0.03 electron. A positive imbalance makes Vzz more positive, but uneven p orbitals, which aren't counted, often outweigh it.", "Where the asymmetry is near 1, Vzz's sign and axis say little.", "The remaining notes are on the crystal's structure and ground state.", "The crystal's relaxation moved far from the starting structure.", "Its volume ends 7% smaller and its cell's a ends 14% shorter than in the measured structure from which it began. The calculation leaves out thermal and zero-point expansion.", "The magnetic order is undecided, since the lowest states are too close to rank with confidence.", "The gap depends on the order: in r²SCAN+rVV10 and on the same k-points, another state, with opposed spins and no net moment, has a gap that is 0.15 eV wider."]}, "run_times": {"this_property": ["r²SCAN+rVV10 single point with electric field gradients (72 atoms, 72 k-points, spin-polarised): 2.0 min on 16 vCPUs (AMD EPYC).", "r²SCAN+rVV10 single point (72 atoms, 72 k-points, spin-polarised): 2.4 min on 16 vCPUs (AMD EPYC).", "Together these used 69 vCPU-minutes."]}}